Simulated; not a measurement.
{"formula": "SrRhBi", "space_group": "P2_1/c", "property": "plasma frequency and Fermi velocity", "method": {"name": "r²SCAN+rVV10", "program": "The DFT code and BoltzTraP2 26.3.1", "known_error": "In our tests on 28 metals, its plasma frequencies missed the measured ones by 13% in the median and were mostly too high, most of all in the magnets Fe and FeSn, at 1.7 and 2.6 times the measured."}, "notes": ["BoltzTraP2 interpolated the bands from 490 irreducible k-points. The sums over the Fermi surface are at 300 K, without spin–orbit coupling. The plasma frequency is Drude's, unscreened. All electrons are taken to have one mean free path λ, which isn't calculated. Correlations that make electrons heavier are left out."], "structure": {"cell": {"a": 6.777, "b": 6.818, "c": 8.454, "beta": 123.52}, "sites": [["Sr", "4e", 0.2126, 0.139, 0.4209], ["Rh", "4e", 0.3712, 0.5934, 0.321], ["Bi", "4e", 0.2522, 0.6318, 0.5682]], "relaxed_in": "r²SCAN+rVV10", "starting_structure": "a calculated one from the Alexandria database"}, "values": {"plasma_frequency_eV": 1.94, "rms_fermi_velocity_1e5_m_per_s": 3.96, "resistivity_times_mean_free_path_1e-16_ohm_m2": 54.6, "lowest_plasma_frequency_eV": 1.45, "highest_plasma_frequency_eV": 2.32, "resistivity_times_mean_free_path_along_best_axis_1e-16_ohm_m2": 39.5, "resistivity_times_mean_free_path_along_worst_axis_1e-16_ohm_m2": 95.7}, "ground_state": {"method": "r²SCAN+rVV10", "program": "dft", "energy_above_hull_meV_per_atom": 62, "magnetic_order": "none"}, "notes_on_the_results": {"notes": ["The plasma frequency is 2.32 eV at 5° from a, 1.96 along b and 1.45 at 5° from the normal to the ab plane, with a root mean square of 1.94. On their own k-mesh, these sums have 0.25 states per eV and atom at the Fermi level.", "The resistivity times λ is 39.5 × 10⁻¹⁶ Ω m² at 3° from a, 52.0 along b and 95.7 at 3° from the normal to the ab plane, with a harmonic mean of 54.6."]}, "run_times": {"this_property": ["r²SCAN+rVV10 single point with band energies, 5 runs (12 atoms, 150 k-points): from 17 s (bands at 75 k-points) to 32 s (bands at 320 k-points) on 16 vCPUs (AMD EPYC), summing to 2.1 min.", "BoltzTraP2, band interpolation and Boltzmann transport, 3 runs (12 atoms, 4 bands): from 2 s (75 irreducible k-points) to 3 s (490 irreducible k-points) on 4 vCPUs (AMD EPYC), summing to 7 s.", "Together these used 34 vCPU-minutes."]}}